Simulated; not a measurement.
{"formula": "V3CrFe2", "space_group": "P4/mmm", "property": "optical response and colour of a metal", "method": {"name": "r²SCAN", "program": "dft", "known_error": "In our tests on 21 metals, its reflectance near 633 nm missed the measured one by 4 percentage points in the median, but by 19 to 28 in copper, TiN and AuAl₂, and in an earlier test by 38 in VN."}, "notes": ["The spectrum is that of independent particles, without local fields or spin–orbit coupling. The free electrons' damping isn't calculated, but taken as 0.1 eV. The transitions between bands are smeared by 0.1 eV, and their lifetimes, which would smooth peaks and dips, are left out.", "A reflectance is a flat surface's at normal incidence, and the colour is that of its mirror reflection in daylight. They and ε are means over polarisations. The film is free-standing and has that mean ε, and the sunlight is AM1.5G. The sphere is far smaller than the wavelength, and a value for a range is a mean over photon energy. The dip is the lowest clear local minimum from 390 to 750 nm, and its place is only rough.", "These are the figures of the magnetic order that is given, and can change much with that order. The plasma energy and colour can be far off if the moments are false.", "The lowest plasmon is taken as the first energy at which ε₁ rises through zero with an ε₂ under 2, or under 5 if that zero is sharp. The strongest peak of energy loss can lie far higher. Over 8 eV ε₁ often grazes zero, so the plasmon can be many eV wide, and another zero could have counted. Its energy hasn't been tested against measurement.", "The remaining notes are on the crystal's structure and ground state.", "r²SCAN puts the magnetic metals Cr, Fe and Co too low in energy beside many of their compounds, so one that has been made can seem unstable, most of all where that element is among its competing phases.", "r²SCAN can give a metal moments that are too large, or that the real one lacks, and can choose the wrong order.", "r²SCAN's large moments on V made several metals' volumes over 5% too large in our tests."], "structure": {"cell": {"a": 2.949, "c": 8.833}, "sites": [["V", "1a", 0, 0, 0], ["V", "2g", 0, 0, 0.3328], ["Cr", "1d", 0.5, 0.5, 0.5], ["Fe", "2h", 0.5, 0.5, 0.1684]], "relaxed_in": "r²SCAN", "starting_structure": "a calculated one from the Alexandria database"}, "values": {"unscreened_plasma_energy_of_free_electrons_eV": 4.55, "least_unscreened_plasma_energy_over_polarisations_eV": 4.43, "polarisation_of_plasmon_and_onset": "none, as they are those of the mean ε", "lowest_plasmon_eV": 16.05, "interband_onset_eV": null, "reflectance_percent": {"450 nm": 53, "550 nm": 53, "633 nm": 52, "650 nm": 52}, "permittivity_at_633_nm": {"ε1": 8.5, "ε2": 24}, "dip_in_reflectance": {"wavelength_nm": 490, "reflectance_percent": 52}, "interband_ε2": {"0.5 eV": 47, "0.75 eV": 41, "1 eV": 30, "1.25 eV": 26, "1.5 eV": 24, "2 eV": 24, "3 eV": 27, "5 eV": 9.7}, "colour_CIELAB": {"L*": 78, "a*": 0, "b*": -1, "C*": 1}, "sunlight_absorbed_by_an_opaque_piece_percent": 43, "daylight_through_a_10_nm_film_percent": 18, "width_of_hyperbolic_range_eV": 0.0, "absorption_of_a_small_sphere_in_water_um2_per_um3": {"400 to 700 nm": 9.1, "700 to 1350 nm": 5.0}, "mean_interband_ε2_from_800_to_2500_nm": 33}, "ground_state": {"method": "r²SCAN", "program": "dft", "energy_above_hull_meV_per_atom": 11, "magnetic_order": "ferrimagnetic"}, "notes_on_the_results": {"notes": ["The free electrons' plasma energy is 4.55 eV (4.4 across c and 4.8 along c). The mean ε₁ first rises through zero at 1.14 eV, but with an ε₂ of 27 that is too damped to count as a plasmon. The lowest zero that is sharp, or has little loss, is the plasmon at 16.05 eV.", "Up to 8 eV, the mean ε₂ of the transitions between bands has a local peak of 4.6 at 7.2 eV. It is already over 1 at 0.3 eV, the lowest energy that is looked at, so no onset is given. A clear window, in which it stays under 1 just above the plasmon, is looked for only where the plasmon lies under 5 eV.", "At 633 nm, depending on the polarisation, it reflects 54% across c and 48% along c, a contrast of 6 points.", "The absorption of a small sphere of it in water has no strong, clear peak between 0.5 and 5 eV, but rises to 43 μm² per μm³ by 5 eV. The sphere's plasmon needs ε₁ near −3.5 and a small ε₂.", "From 0.99 eV to 1.46 eV, ε₁ is negative for one polarisation and positive for another, and that is the widest of several such stretches. But to count as hyperbolic it has to be larger in size than ε₂ in both, and no such range is 0.05 eV wide. Within that stretch it comes nearest at 1.24 eV, where ε is 8.5 + 28i across c and −7.2 + 24i along c."]}, "run_times": {"this_property": ["r²SCAN single point with independent-particle optics (6 atoms, 1,152 k-points, 101 bands, k·p interpolation between the k-points, spin-polarised): 3.2 min on 4 vCPUs (Intel Xeon)."]}}